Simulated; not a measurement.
{"formula": "GdYb2VO6", "space_group": "C2/m", "property": "Mössbauer parameters", "of": {"nucleus": "155Gd"}, "method": {"name": "r²SCAN", "program": "dft", "known_error": "In our tests its isomer shifts missed 17 measured ones by 0.02 mm/s on average, of a range of 0.7."}, "notes": ["The parameters are for atoms at rest. Velocities are for the γ ray of 86.5 keV. They are calculated without the U, on the structure and in the magnetic order that r²SCAN+U gave. The coupling is eQVzz, for the ground level's tabulated quadrupole moment Q of +1270 mb (Stone, IAEA, INDC(NDS)-0833, 2021).", "The isomer shift is against a source in SmPd₃, from the density at the nucleus by a straight line that is fitted to the measured shifts of 17 sites. Thirteen of those sites are in closely related silicides, and none is in an oxide. In our tests on three metals, Vzz was 0.4 to 1.6 times the measured one.", "Spin–orbit coupling is left out, which can move the gradients at and beside Gd and Yb. In our tests it moved some heavy elements' by next to nothing, and Bi's in Bi₂Se₃ by over half.", "The gradients are those of the magnetic state, whose order, uneven filling of the orbitals or slight distortion can give a site a gradient or an asymmetry that the structure's symmetry forbids.", "Where the asymmetry is near 1, the signs and Vzz's axis say little.", "The remaining notes are on the crystal's structure and ground state.", "r²SCAN binds trivalent Yb too weakly, by about 0.6 eV for each Yb atom beyond its usual error, and divalent YbCl₂ by 0.4, in our tests against measurement. It also puts Yb's filled 4f levels too high, which narrows the gap of a compound of divalent Yb or closes it.", "r²SCAN+U can choose the wrong magnetic order, or give one to a crystal that really has none."], "caution": "The crystal's structure or ground state is in some doubt; see the notes after the results.", "structure": {"cell": {"a": 9.592, "b": 5.685, "c": 5.606, "beta": 123.25}, "sites": [["Gd", "2a", 0, 0, 0], ["Yb", "4i", 0.2465, 0, 0.7084], ["V", "2d", 0, 0.5, 0.5], ["O", "4i", 0.2805, 0, 0.1472], ["O", "8j", 0.0781, 0.2613, 0.3477]], "relaxed_in": "r²SCAN+U (U = 1 eV on V)", "starting_structure": "a calculated one from the Alexandria database"}, "values": {"sites": {"Gd": {"isomer_shift_mm_per_s": 0.41, "quadrupole_coupling_mm_per_s": -7.27, "Vzz_1e21_V_per_m2": -16.5, "asymmetry": 0.93, "Vzz_axis": "at 43° to its shortest bond (to O)"}}}, "ground_state": {"method": "r²SCAN+U", "program": "dft", "energy_above_hull_meV_per_atom": 158, "magnetic_order": "ferrimagnetic", "kind_of_order_is_decided_in_this_method": false}, "notes_on_the_results": {"notes": ["No hyperfine field is given, since in our tests at Eu and Gd its contact part was 3 to 8 times the whole measured field.", "The remaining notes are on the crystal's structure and ground state.", "The magnetic order is undecided, since the lowest states are too close to rank with confidence.", "Against the structure on which the magnetic orders were first compared, the lowest one's relaxation strains the crystal by up to 1.8% and shifts atoms by up to 0.06 Å.", "The electrons with a U may settle in several states, and this is the lowest that a search found in this cell.", "The crystal comes out as a metal with its U, which suits insulators: a U favours moments, and an order of charges or orbitals that would open a gap can be missed."]}, "run_times": {"this_property": ["r²SCAN single point (10 atoms, 4×4×4 k-mesh, spin-polarised): 1.8 min on 4 vCPUs (Intel Xeon).", "r²SCAN single point (10 atoms, 9×9×9 k-mesh, spin-polarised): 5.2 min on 16 vCPUs (Intel Xeon).", "r²SCAN single point with electric field gradients, 2 runs (10 atoms, spin-polarised): 10 min (1,452 k-points) and 16 min (3,150 k-points) on 16 vCPUs (Intel Xeon).", "r²SCAN single point with electric field gradients (10 atoms, 3,150 k-points, spin-polarised): 21 min on 32 vCPUs (Intel Xeon).", "Together these used 20 vCPU-hours."]}}